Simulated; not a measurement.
{"formula": "Sr3Au9Sn2", "space_group": "Immm", "property": "orbital make-up of the electronic states", "method": {"name": "r²SCAN, with Löwdin's projections of the states", "program": "our DFT code", "known_error": "In our tests on 61 crystals, our DFT code and VASP agreed within 0.05 eV on a centre and 1 point on a share nine times in ten, but another choice of orbitals often changes a share by 10 to 60% of itself, and typically moves a centre by 0.1 eV, or by 0.3 for an early metal's d and 0.7 for a metal's p."}, "notes": ["Our DFT code projects the states on free atoms' orbitals, made orthogonal by Löwdin's method, and our own script averages over energy, so counts and shares are approximate.", "A shell's centre is the mean energy of the middle 80% of its filled states, over all its element's atoms, and its marks are the means around their 10% and 90% points. Its count includes its share of the bonds, so a formally empty shell has one too.", "Energies are from the Fermi level, and states are counted down to −12 eV, or −17 for Sn 5s and Sn 5p. A shell may have gaps between its marks, so its centre is a mean and needn't be a level. Weight in a distant band can pull a mark far out, and the centre too.", "Densities of states are of both spins, and are converged to about 5%, except beside narrow peaks and in dips. Those at the Fermi level are averaged over about 0.1 eV, so beside a steep edge they take in its tail.", "The rest of the states lies in shells that aren't named, such as most elements' outer s, or in no orbital, as between the atoms. Most metals' empty p shells aren't projected on, so their neighbours' counts and shares take in part of that weight.", "The empty d shell of Sr is projected on for the shares, and not for the counts.", "The d shell of Sr is wide enough to take in part of the neighbours' states, so its weight at the Fermi level can be too high.", "These states are calculated without spin–orbit coupling, which would split Au 5d and Sn 5p."], "values": {"filled_shells": {"Au 5d": {"electrons_per_atom": 9.8, "centre_eV": -4.41, "lower_mark_eV": -5.7, "upper_mark_eV": -2.8}, "Sn 5s": {"electrons_per_atom": 1.7, "centre_eV": -7.23, "lower_mark_eV": -9.6, "upper_mark_eV": -1.6}, "Sn 5p": {"electrons_per_atom": 3.0, "centre_eV": -3.4, "lower_mark_eV": -6.5, "upper_mark_eV": -0.4}}, "states_at_the_fermi_level_per_eV_per_atom": 0.29, "mean_states_per_eV_per_atom_in_ranges_from_the_fermi_level": {"−1.5 to 0 eV": 0.35, "−0.3 to 0 eV": 0.3, "0 to 0.3 eV": 0.27, "0 to 1.5 eV": 0.38}, "shares_at_the_fermi_level_percent": {"Sn 5p": 23, "Sr 4d": 22, "Au 5d": 14, "Sn 5s": 3, "the rest": 38}, "states_at_the_fermi_level_per_eV_per_atom_of_its_element": {"Sr 4d": 0.3, "Au 5d": 0.063, "Sn 5s": 0.067, "Sn 5p": 0.48}}, "structure": {"cell": {"a": 4.726, "b": 9.705, "c": 14.086}, "sites": [["Sr", "2a", 0, 0, 0], ["Sr", "4i", 0, 0, 0.2849], ["Au", "2d", 0.5, 0, 0.5], ["Au", "8l", 0, 0.2896, 0.1407], ["Au", "8l", 0, 0.3599, 0.3429], ["Sn", "4h", 0, 0.1836, 0.5]], "relaxed_in": "r²SCAN", "starting_structure": "a calculated one from the Alexandria database"}, "ground_state": {"method": "r²SCAN", "program": "our DFT code", "energy_above_hull_meV_per_atom": 30, "magnetic_order": "none"}, "notes_on_the_results": {"notes": ["Within 1.5 eV of the Fermi level the density of states, per eV and atom and averaged over about 0.1 eV, is highest (0.47) at +0.60 eV. Within 1.5 eV of the Fermi level it is lowest (0.26) at +0.15 eV."]}, "run_times": {"this_property": ["Our DFT code, r²SCAN single point with density of states, 2 runs (14 atoms, 9×9×9 k-mesh, 16×16×16 k-mesh for the density of states): 2.0 to 2.4 min each on 16 vCPUs (AMD EPYC).", "Of these, the runs added for the analysis of the shells (methods run: r²SCAN) used 32 vCPU-minutes.", "Of these, the runs added for the analysis of the Fermi level (methods run: r²SCAN) used 38 vCPU-minutes.", "A calculation may also rest on runs that weren't added for it."]}}